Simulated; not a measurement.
{"formula": "LaRuGeN", "space_group": "P4/nmm", "property": "relaxed structure and formation energy", "method": {"name": "r²SCAN", "program": "dft", "known_error": "On compounds other than oxides and halides in our tests, it missed measured formation enthalpies by 0.06 eV per atom and volumes by 1.6% on average. Its competing phases and elements may have used any of our builds. Put on one zero, their energies agreed within 0.13 meV per atom in nine of ten, but about one magnetic run in fifty ended in another state."}, "notes": ["A learned potential took the relaxation's first steps, and DFT finished it. No distortion of lower symmetry was looked for, except any that an order of spins or orbitals brings, so the crystal may be unstable against one.", "The hull is built from a list of measured and predicted phases of these elements, in the same method. Most of those were relaxed by a learned potential and then loosely by DFT, which in a few left the potential's cell as it was.", "In our tests the cohesive energies of 22 transition metals missed by 0.4 eV per atom on average, and a compound carries its elements' errors in proportion.", "The states at the Fermi level are averaged over about 0.1 eV.", "The formation energy is relative to double hcp La, hcp Ru, diamond Ge and N₂ molecules.", "Our list of phases has no other structure of this formula, so none was compared."], "structure": {"origin_choice": 2, "cell": {"a": 4.043, "c": 8.526}, "sites": [["La", "2c", 0.25, 0.25, 0.3462], ["Ru", "2a", 0.75, 0.25, 0], ["Ge", "2c", 0.25, 0.25, 0.8464], ["N", "2c", 0.25, 0.25, 0.6221]], "relaxed_in": "r²SCAN", "before_relaxation": {"source": "a calculated one from the Alexandria database", "space_group": "P4/nmm", "origin_choice": 2, "cell": {"a": 4.062, "c": 8.58}, "sites": [["La", "2c", 0.25, 0.25, 0.3471], ["Ru", "2a", 0.75, 0.25, 0], ["Ge", "2c", 0.25, 0.25, 0.8438], ["N", "2c", 0.25, 0.25, 0.62]]}}, "values": {"formation_energy_eV_per_atom": -0.904, "energy_above_hull_meV_per_atom": 1, "cohesive_energy_eV_per_atom": 5.63, "band_gap_eV": 0.0, "states_at_fermi_level_per_eV_per_atom": 0.32, "unenhanced_sommerfeld_coefficient_mJ_per_K2_per_mol_of_atoms": 0.76, "density_g_per_cm3": 7.78, "volume_Å3_per_atom": 17.42, "magnetic_order": "none", "dimensions_of_bonding": 3, "is_polar": false, "nearest_neighbours_Å": {"Ge–N": 1.91, "La–N": 2.35, "Ru–Ge": 2.41}, "neighbours": {"La": "5 N (1 at 2.35 and 4 at 2.87 Å), 4 Ge at 3.30 Å, 4 Ru at 3.58 Å and 4 La at 3.88 Å", "Ru": "4 Ge at 2.41 Å, 4 Ru at 2.86 Å and 4 La at 3.58 Å", "Ge": "1 N at 1.91 Å, 4 Ru at 2.41 Å and 4 La at 3.30 Å", "N": "1 Ge at 1.91 Å and 5 La (1 at 2.35 and 4 at 2.87 Å) [NGeLa₅ octahedron, uneven bonds, angles 85 to 95°]"}, "shortest_distances_of_other_pairs_Å": {"Ge–Ge": 3.88}, "lowest_mixture_of_other_formulas": [{"formula": "La2RuN3", "space_group": "Immm", "share_of_atoms": 0.3, "formation_energy_eV_per_atom": -1.11, "structure_is_from": "OQMD"}, {"formula": "Ru2Ge3", "space_group": "Pbcn", "share_of_atoms": 0.25, "formation_energy_eV_per_atom": -0.326, "structure_is_from": "the Materials Project"}, {"formula": "LaRu2Ge2", "space_group": "I4/mmm", "share_of_atoms": 0.25, "formation_energy_eV_per_atom": -0.738, "structure_is_from": "the Materials Project"}, {"formula": "LaN", "space_group": "I4mm", "share_of_atoms": 0.2, "formation_energy_eV_per_atom": -1.531, "structure_is_from": "our own calculations"}], "energy_above_that_mixture_meV_per_atom": 1}, "notes_on_the_results": {"notes": ["Through its 5 N, La shares edges with 8 La, and corners with 4 La (La–N–La 169°). That count leaves out Ru and Ge.", "The LaN in the mixture lies 12 meV per atom below a measured form, which is in space group Fm-3m (COD 1537959).", "No lower state came from starting with parallel or opposed spins."]}, "run_times": {"relaxation_and_ground_state": ["The learned potential PET-MAD, first guess at the structure, which DFT may not use (8 atoms): 15 s on 4 vCPUs (AMD EPYC).", "r²SCAN single point, 9 runs: from 7 s (8 atoms, 64 k-points, spin-polarised) to 23 s (16 atoms, 128 k-points, spin-polarised, light settings) on 4 vCPUs (AMD EPYC), summing to 1.8 min.", "r²SCAN single point, 2 runs (16 atoms, spin-polarised, light settings): 8 s (128 k-points) and 11 s (108 k-points) on 16 vCPUs (AMD EPYC).", "r²SCAN relaxation (8 atoms, 294 k-points, 6 steps): 15 s on 4 vCPUs (AMD EPYC).", "r²SCAN single point with band energies (8 atoms, 294 k-points, bands at 160 k-points): 16 s on 4 vCPUs (AMD EPYC).", "Together these used 15 vCPU-minutes."]}}